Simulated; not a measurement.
{"subject": "A step of wet etching: the Si–O bond of Si(CH₃)(OH)₂–OSiH₃, attacked in water by water, helped by H₂PO₄⁻, with 3 further water molecules", "context": "The cluster is a free molecule that stands for one site of a low-k organosilicate, with no lattice to hold it. The etchant is met in phosphate buffers. Clusters and etchants are crossed systematically, so this needn't be a workable etch, and one step's rate isn't a film's etch rate.", "cluster_smiles": "C[Si:1](O)(O)[O:2][SiH3]", "etchant_smiles": "[OH2:3].[O-]P(O)(O)=O", "numbered_atoms": "1 is the centre, 2 leaves it, and 3 or an atom like it attacks. Protons on N, O, S and halogens are free to move, so the names are of the starting forms.", "total_charge": -1, "method": {"search": "A learned potential (OrbMol-v2), with a correction for the solvent that we fitted to DFT, searched at random for the complexes, intermediates and saddles, with protons passing directly or by way of the other molecules. It kept only paths on which the named etchant breaks the named bond, though a water may bind the centre too, and which leave the cluster's other bonds whole. So an attack by another of the molecules, on another bond or on a capping group may be faster. Most of that search ran on a quicker network that we taught to copy the potential, which then refined the lowest. All structures are closed shells, so no path by way of radicals, or of the solid's own electrons and holes, was searched.", "structures_and_vibrations": "B3LYP-D4 in PySCF, in a C-PCM continuum of water with SMD's radii (but at least 2 Å for metals), then converged the lowest candidates, followed each saddle downhill to both its ends by relaxations in short steps, and gave the vibrations, by differences of its forces. Its basis is def2-SVP on H to F, and def2-TZVP on heavier atoms without the main groups' f functions, with diffuse functions on N, chalcogens and halogens. Every structure, vibration and energy here is from DFT or beyond. ", "energies": "Final energies are single points by PySCF, in the def2-TZVPD basis with density fitting, in SMD's continuum of water at 25 °C, with SMD18's radii for Br and I and at least 2 Å for each metal. Elements past Kr have def2's scalar-relativistic core potentials, and there is no other relativity, no spin–orbit coupling and no counterpoise correction. The second continuum is C-PCM, with 1.2 times the van der Waals radii (1.32 Å for H, and at least 2.4 Å for metals) and no surface tensions. The values in a vacuum are on the same structures. There most ions with two or more negative charges don't bind their last electrons, which only the basis holds in. CCSD(T) is a composite estimate of its basis limit in a vacuum, with ωB97M-V's solvation energy added: Hartree–Fock in quadruple zeta, MP2's correlation extrapolated from triple and quadruple zeta (both by PySCF), and Psi4's DLPNO-CCSD(T) less its local MP2 in triple zeta, with its normal cut-offs, but for a tight one on pairs and looser ones on triples. The bases are jun-cc-pV(n+d)Z for H, B to F and Al to Cl, cc-pwCVnZ for the d block, and aug-cc-pwCVnZ less its highest diffuse shell for the heavier p block, with core potentials from Cu on. The d block's outer cores and the heavier p block's d shells are correlated, and other cores are frozen. On 14 small reactions of ours, the local approximation was 0.014 eV (0.6% of their mean size) from canonical CCSD(T) on average, and at most 0.04 eV (3%), and bound every complex a little too weakly.", "charges_and_bond_orders": "Charges, Wiberg's bond orders (both in intrinsic atomic orbitals) and frontier levels are ωB97M-V's in SMD. Atoms are numbered by their lines in that point's own structure, and angles are in degrees.", "free_energies": "A free energy adds to each method's energy the zero-point and thermal terms of a rigid rotor and harmonic oscillator, with Grimme's free-rotor entropy for soft modes, at 1 mol/L. Each state is the lowest arrangement that was found for it, with no symmetry number or entropy of conformers, so values are for one bond. Changes of conformer and of hydrogen bonds, the moves of protons away from an intermediate's centre or within the reactants' and products' complexes, and a metal's uptake of water are all taken to be fast.", "barriers_and_rates": "The barrier is the largest rise in free energy along the path, from the separate reactants, their complex, or any intermediate that is reached before that rise's top. B3LYP-D4, with estimated thermal terms, judges which minima off the path are so reached. But where such a minimum seemed deep enough to raise the barrier, and its way in lay within about 30 kJ/mol of that top, ωB97M-V at 25 °C settles it for all methods. Every method's barrier is along the path that is lowest by ωB97M-V, which needn't be its own lowest. Rates are Eyring's, with no tunnelling or recrossing. The continuum is that of pure water at 25 °C at every temperature, which is a rough stand-in for a hot or concentrated bath, and its own entropy is counted in the energy. Bringing molecules together costs a gas's entropy here, so a barrier from the separate reactants probably grows too fast with temperature, by roughly 15 kJ/mol in 100 K, and these rates give no reliable activation energy."}, "known_errors": "These calculations missed their check against measurements, in every method. On 31 measured rates of molecules in water, ωB97M-V's barriers are 13 kJ/mol (17%) off on average, which is over a hundredfold in rate. It orders 49 of 53 clearly different pairs of molecules' rates rightly, but its differences are about as far off as the measured ones are large. Against 19 etch rates of Si, Ge and their compounds, each taken as one site's barrier, it's 27 kJ/mol (30%) off, and orders only 16 of 21 clear pairs rightly, so it doesn't predict selectivities. Its 22 activation energies are 30 kJ/mol (51%) too low on average. No molecule tested an oxidation, fluoride's attack on Si, or any bond of Si or Ge but Si–O, and nothing tested HfO₂, ZrO₂, a low-k film or any III–V compound but AlN. For Si–O bonds, ωB97M-V's barriers are 13 kJ/mol (19%) too high on average for four methylsiloxanes with H₃O⁺ and OH⁻, but 30 (30%) too low against six etch rates of silica. Water's own path also runs in such a bath, so a barrier above water's doesn't mean that this etchant slows the step. In our own tests, three new searches in place of the one, with an earlier and less thorough way of following them up, moved 102 barriers by 4 kJ/mol (6%) on average, 13 of them by over 10, and by at most 26. Converging and vibrating the structures again in a triple-zeta basis on every atom moved 21 smaller cases' barriers by 1.2 kJ/mol (1.4%) on average, and by at most 4. The forces leave out the grid's response. Adding it, on a finer grid, moved 34 structures' free energies by 0.3 kJ/mol on average (0.4% of a typical barrier), and by at most 3.", "separate_reactants": {"about": "The zero of every level is the cluster alone at 1 mol/L, and the etchant together with its waters at 1 mol/L, each in the continuum.", "cluster": {"centre": "Si2", "centre's_charge": 1.86, "centre's_neighbours": [{"atoms": "Si2–O5", "group": "O(Si), which leaves", "length_ang": 1.635, "bond_order": 0.72, "charge": -1.02, "hydrogen_bonds_accepted": 0}, {"atoms": "Si2–C1", "group": "CH₃", "length_ang": 1.839, "bond_order": 0.8, "charge": -0.94, "angle_from_the_leaving_atom": 112}, {"atoms": "Si2–O3", "group": "OH", "length_ang": 1.648, "bond_order": 0.75, "charge": -0.91, "hydrogen_bonds_accepted": 0, "angle_from_the_leaving_atom": 110}, {"atoms": "Si2–O4", "group": "OH", "length_ang": 1.653, "bond_order": 0.74, "charge": -0.92, "hydrogen_bonds_accepted": 0, "angle_from_the_leaving_atom": 104}], "highest_filled_eV": -10.98, "lowest_empty_eV": 0.73}, "etchant_with_its_waters": {"molecules": "H₂PO₄⁻ + 4 H₂O", "highest_filled_eV": -10.223}}, "mechanism": "associative: the centre takes a new group, and the bond breaks afterwards", "lowest_path_found": [{"point": "the reactants' complex", "molecules": "Si₂CH₈O₃ + H₂PO₄⁻ + 4 H₂O", "free_energy_at_25_C_kJ_per_mol": {"ωB97M-V": 15.9, "PBE0-D3(BJ)": 7.5, "r²SCAN-D4": 8.3, "LC-ωPBE-D3(BJ)": 13.6, "ωB97M-V in C-PCM": 9.5}, "energy_without_thermal_terms_by_ωB97M-V_kJ_per_mol": -44.7, "centre": "Si2", "centre's_charge": 1.83, "centre's_neighbours": [{"atoms": "Si2–O5", "group": "O(Si), which leaves", "length_ang": 1.637, "bond_order": 0.73, "charge": -1.01, "hydrogen_bonds_accepted": 0}, {"atoms": "Si2–C1", "group": "CH₃", "length_ang": 1.838, "bond_order": 0.82, "charge": -0.94, "angle_from_the_leaving_atom": 113}, {"atoms": "Si2–O3", "group": "OH", "length_ang": 1.651, "bond_order": 0.73, "charge": -0.9, "hydrogen_bonds_accepted": 1, "angle_from_the_leaving_atom": 107}, {"atoms": "Si2–O4", "group": "OH", "length_ang": 1.65, "bond_order": 0.74, "charge": -0.91, "hydrogen_bonds_accepted": 1, "angle_from_the_leaving_atom": 109}]}, {"point": "saddle 1", "what": "Between the two ends of its descents, Si2–O13 forms and H28 moves from O13 to O12.", "unstable_mode_per_cm": "168i", "that_mode_mostly_changes": ["O13–H28", "O12–H28"], "free_energy_at_25_C_kJ_per_mol": {"ωB97M-V": 70.7, "PBE0-D3(BJ)": 68.2, "r²SCAN-D4": 61.7, "LC-ωPBE-D3(BJ)": 67.8, "ωB97M-V in C-PCM": 65.8}, "energy_without_thermal_terms_by_ωB97M-V_kJ_per_mol": 14.1, "note": "By ωB97M-V, with the thermal terms, it lies under a neighbouring minimum, and so is no barrier from that side.", "centre": "Si2", "centre's_charge": 1.76, "centre's_neighbours": [{"atoms": "Si2–O5", "group": "O(Si), which leaves", "length_ang": 1.793, "bond_order": 0.51, "charge": -1.01, "hydrogen_bonds_accepted": 1}, {"atoms": "Si2–C1", "group": "CH₃", "length_ang": 1.875, "bond_order": 0.76, "charge": -0.92, "angle_from_the_leaving_atom": 92}, {"atoms": "Si2–O3", "group": "OH", "length_ang": 1.69, "bond_order": 0.7, "charge": -0.9, "hydrogen_bonds_accepted": 0, "angle_from_the_leaving_atom": 89}, {"atoms": "Si2–O4", "group": "OH", "length_ang": 1.702, "bond_order": 0.66, "charge": -0.86, "hydrogen_bonds_accepted": 1, "angle_from_the_leaving_atom": 91}, {"atoms": "Si2–O13", "group": "OH", "length_ang": 1.865, "bond_order": 0.47, "charge": -0.84, "hydrogen_bonds_accepted": 1, "angle_from_the_leaving_atom": 177}], "other_changing_bonds": [{"atoms": "O12–H28", "length_ang": 1.106, "bond_order": 0.53}, {"atoms": "O13–H28", "length_ang": 1.344, "bond_order": 0.3}]}, {"point": "intermediate 1", "what": "an adduct", "molecules": "Si₂CH₉O₄⁻ + H₃PO₄ + 3 H₂O", "free_energy_at_25_C_kJ_per_mol": {"ωB97M-V": 81.7, "PBE0-D3(BJ)": 78.4, "r²SCAN-D4": 76.0, "LC-ωPBE-D3(BJ)": 78.5, "ωB97M-V in C-PCM": 76.9}, "energy_without_thermal_terms_by_ωB97M-V_kJ_per_mol": 17.8, "centre": "Si2", "centre's_charge": 1.77, "centre's_neighbours": [{"atoms": "Si2–O5", "group": "O(Si), which leaves", "length_ang": 1.835, "bond_order": 0.46, "charge": -0.99, "hydrogen_bonds_accepted": 1}, {"atoms": "Si2–C1", "group": "CH₃", "length_ang": 1.88, "bond_order": 0.77, "charge": -0.92, "angle_from_the_leaving_atom": 91}, {"atoms": "Si2–O3", "group": "OH", "length_ang": 1.726, "bond_order": 0.62, "charge": -0.83, "hydrogen_bonds_accepted": 2, "angle_from_the_leaving_atom": 85}, {"atoms": "Si2–O4", "group": "OH", "length_ang": 1.774, "bond_order": 0.58, "charge": -0.97, "hydrogen_bonds_accepted": 0, "angle_from_the_leaving_atom": 171}, {"atoms": "Si2–O13", "group": "OH", "length_ang": 1.706, "bond_order": 0.66, "charge": -0.87, "hydrogen_bonds_accepted": 1, "angle_from_the_leaving_atom": 87}]}, {"point": "saddle 2", "what": "Between the two ends of its descents, Si2–O5 breaks and H28 moves from O12 to O5.", "unstable_mode_per_cm": "611i", "that_mode_mostly_changes": ["O5–H28", "O12–H28"], "free_energy_at_25_C_kJ_per_mol": {"ωB97M-V": 80.6, "PBE0-D3(BJ)": 77.4, "r²SCAN-D4": 72.6, "LC-ωPBE-D3(BJ)": 77.3, "ωB97M-V in C-PCM": 75.6}, "energy_without_thermal_terms_by_ωB97M-V_kJ_per_mol": 25.3, "note": "By ωB97M-V, with the thermal terms, it lies under a neighbouring minimum, and so is no barrier from that side.", "centre": "Si2", "centre's_charge": 1.77, "centre's_neighbours": [{"atoms": "Si2–O5", "group": "O(Si), which leaves", "length_ang": 1.922, "bond_order": 0.39, "charge": -0.93, "hydrogen_bonds_accepted": 1}, {"atoms": "Si2–C1", "group": "CH₃", "length_ang": 1.87, "bond_order": 0.77, "charge": -0.92, "angle_from_the_leaving_atom": 89}, {"atoms": "Si2–O3", "group": "OH", "length_ang": 1.687, "bond_order": 0.7, "charge": -0.89, "hydrogen_bonds_accepted": 0, "angle_from_the_leaving_atom": 83}, {"atoms": "Si2–O4", "group": "OH", "length_ang": 1.77, "bond_order": 0.58, "charge": -0.9, "hydrogen_bonds_accepted": 1, "angle_from_the_leaving_atom": 177}, {"atoms": "Si2–O13", "group": "OH", "length_ang": 1.703, "bond_order": 0.65, "charge": -0.85, "hydrogen_bonds_accepted": 2, "angle_from_the_leaving_atom": 85}], "other_changing_bonds": [{"atoms": "O5–H28", "length_ang": 1.235, "bond_order": 0.38}, {"atoms": "O12–H28", "length_ang": 1.176, "bond_order": 0.45}]}, {"point": "the products' complex", "molecules": "SiCH₆O₃ + H₂PO₄⁻ + SiH₄O + 3 H₂O", "free_energy_at_25_C_kJ_per_mol": {"ωB97M-V": 25.2, "PBE0-D3(BJ)": 16.6, "r²SCAN-D4": 16.4, "LC-ωPBE-D3(BJ)": 22.5, "ωB97M-V in C-PCM": 21.1}, "energy_without_thermal_terms_by_ωB97M-V_kJ_per_mol": -31.5, "centre": "Si2", "centre's_charge": 1.84, "centre's_neighbours": [{"atoms": "Si2–O5", "group": "OH(Si), which leaves", "length_ang": 3.639, "bond_order": 0, "charge": -0.89, "hydrogen_bonds_accepted": 2}, {"atoms": "Si2–C1", "group": "CH₃", "length_ang": 1.84, "bond_order": 0.81, "charge": -0.94}, {"atoms": "Si2–O3", "group": "OH", "length_ang": 1.64, "bond_order": 0.78, "charge": -0.92, "hydrogen_bonds_accepted": 0}, {"atoms": "Si2–O4", "group": "OH", "length_ang": 1.669, "bond_order": 0.69, "charge": -0.88, "hydrogen_bonds_accepted": 1}, {"atoms": "Si2–O14", "group": "OH", "length_ang": 1.645, "bond_order": 0.74, "charge": -0.91, "hydrogen_bonds_accepted": 1}]}], "barrier": {"at_25_C_kJ_per_mol": {"ωB97M-V": 81.7, "PBE0-D3(BJ)": 78.4, "r²SCAN-D4": 76.0, "LC-ωPBE-D3(BJ)": 78.5, "ωB97M-V in C-PCM": 76.9}, "range_over_the_methods_kJ_per_mol": 5.7, "that_range_as_percent_of_ωB97M-V's_barrier": 7, "by_ωB97M-V_it_runs": "from the separate reactants to intermediate 1", "its_parts_by_ωB97M-V_kJ_per_mol": {"energy_in_a_vacuum": -49.0, "the_continuum": 66.8, "zero_point_energy": 8.0, "thermal_enthalpy": -1.6, "minus_T_times_entropy": 57.5}, "the_same_rise_by_the_structures'_B3LYP-D4_kJ_per_mol": 87.0}, "rates": [{"celsius": 25, "barrier_by_ωB97M-V_kJ_per_mol": 81.7, "log10_of_the_rate_per_second_with_1_mol_per_L_of_etchant": {"ωB97M-V": -1.5, "PBE0-D3(BJ)": -0.9, "r²SCAN-D4": -0.5, "LC-ωPBE-D3(BJ)": -1.0, "ωB97M-V in C-PCM": -0.7}, "log10_of_the_dilute_rate_constant_from_the_separate_reactants_by_ωB97M-V_L_per_mol_s": -1.5}, {"celsius": 80, "barrier_by_ωB97M-V_kJ_per_mol": 92.7, "log10_of_the_rate_per_second_with_1_mol_per_L_of_etchant": {"ωB97M-V": -0.8, "PBE0-D3(BJ)": -0.4, "r²SCAN-D4": 0.0, "LC-ωPBE-D3(BJ)": -0.4, "ωB97M-V in C-PCM": -0.1}}, {"celsius": 160, "barrier_by_ωB97M-V_kJ_per_mol": 108.7, "log10_of_the_rate_per_second_with_1_mol_per_L_of_etchant": {"ωB97M-V": -0.1, "PBE0-D3(BJ)": 0.2, "r²SCAN-D4": 0.5, "LC-ωPBE-D3(BJ)": 0.2, "ωB97M-V in C-PCM": 0.4}}], "net_reaction": {"about": "That bond's reaction with the neutral reagent, between separate molecules in the continuum with no explicit water, each at 1 mol/L but for water, which is pure. Against eight measured equilibria, ωB97M-V's net reactions are 28 kJ/mol (109%) too favourable for the four in which HF replaces a borate's OH, and 6 (47%) off on average for the rest.", "smiles": "C[Si](O)(O)O[SiH3] + O >> C[Si](O)(O)O + O[SiH3]", "free_energy_at_25_C_kJ_per_mol": {"ωB97M-V": 4.8, "PBE0-D3(BJ)": 5.0, "r²SCAN-D4": 4.0, "LC-ωPBE-D3(BJ)": 6.6, "CCSD(T)": 6.9, "ωB97M-V in C-PCM": 5.6}, "energy_without_thermal_terms_by_ωB97M-V_kJ_per_mol": 19.6}, "other_saddles_or_held_points": {"about": "These are the structures' own B3LYP-D4 energies, with no thermal terms, above the reactants' complex. None is on the paths above.", "list": [{"between": ["the reactants' complex", "an adduct"], "is_a_saddle": true, "energy_kJ_per_mol": 65.5, "changing_bonds_ang": ["Si–O 2.31"]}, {"between": ["the products' complex", "an adduct"], "is_a_saddle": true, "energy_kJ_per_mol": 101.1, "changing_bonds_ang": ["Si–O 2.33", "O–H 1.03", "O–H 1.52"]}]}, "starts_in_the_search": 9931, "series": ["Si–OSiH₃, with OH or CH₃ on the centre, in which what changes is the number of CH₃ groups on the centre", "Si(OH)₂R–OSiH₃, in which what changes is the group R on the centre", "Si(CH₃)(OH)₂–OSiH₃ with each etchant"], "structures_ang": {"the separate cluster": ["C -0.397 -0.706 -1.971", "Si 0.187 -0.639 -0.228", "O 1.637 -1.423 -0.179", "O -0.876 -1.294 0.856", "O 0.368 0.902 0.288", "Si 0.000 2.008 1.450", "H -0.552 -1.749 -2.290", "H -1.351 -0.166 -2.078", "H 0.341 -0.245 -2.646", "H 2.095 -1.509 0.671", "H -1.137 -2.221 0.750", "H 0.542 1.575 2.761", "H 0.614 3.298 1.059", "H -1.471 2.168 1.558"], "the reactants' complex": ["C -1.775 -2.936 0.910", "Si -0.861 -1.581 0.069", "O -1.474 -0.128 0.558", "O 0.731 -1.697 0.485", "O -0.998 -1.632 -1.562", "Si -0.383 -2.107 -3.012", "O 0.190 3.525 0.683", "O 1.560 1.528 1.826", "P 0.968 0.823 3.030", "O 1.351 -0.737 2.961", "O -0.634 0.862 2.917", "O 1.338 1.316 4.388", "O -1.178 1.989 -1.018", "O 2.319 0.180 -0.411", "O 0.944 1.201 -2.575", "H -1.688 -2.836 2.004", "H -2.843 -2.909 0.644", "H -1.368 -3.917 0.620", "H -1.410 0.654 -0.062", "H 1.370 -1.044 0.053", "H -0.875 -1.182 -4.058", "H -0.849 -3.482 -3.316", "H 1.098 -2.092 -2.977", "H 0.728 2.816 1.133", "H 0.838 4.098 0.246", "H 1.149 -1.164 2.087", "H -0.985 0.528 2.046", "H -1.975 2.427 -1.353", "H -0.723 2.645 -0.418", "H 1.873 0.592 -1.190", "H 2.085 0.746 0.366", "H 1.344 1.997 -2.954", "H 0.130 1.519 -2.117"], "saddle 1": ["C -0.794 -0.840 -1.836", "Si 0.548 0.356 -1.306", "O 1.818 0.766 -2.343", "O 0.494 1.118 0.215", "O 1.554 -0.970 -0.641", "Si 3.138 -1.332 -0.809", "O 0.394 -2.159 1.452", "O -3.067 0.291 0.481", "P -2.931 1.865 0.387", "O -1.606 2.242 1.163", "O -4.095 2.589 0.959", "O -2.718 2.163 -1.125", "O -0.443 1.797 -1.956", "O -1.876 -0.991 2.387", "O 1.637 0.061 2.529", "H -1.111 -1.457 -0.982", "H -0.371 -1.531 -2.584", "H -1.684 -0.364 -2.270", "H 1.625 1.497 -2.946", "H 0.983 0.688 0.953", "H 3.483 -1.783 -2.184", "H 3.441 -2.454 0.120", "H 4.033 -0.199 -0.452", "H 0.528 -3.118 1.465", "H 0.786 -1.822 0.600", "H -0.754 1.811 0.791", "H -2.599 -0.172 1.256", "H -1.701 1.974 -1.518", "H -0.017 2.654 -1.802", "H -1.557 -0.390 3.079", "H -1.062 -1.430 2.031", "H 1.319 -0.853 2.359", "H 2.604 -0.006 2.528"], "intermediate 1": ["C -2.512 -1.115 -1.318", "Si -1.444 0.383 -0.933", "O 0.136 0.560 -1.606", "O -2.030 1.396 -2.267", "O -0.591 -0.521 0.416", "Si -0.907 -0.578 2.024", "O 1.861 1.961 0.113", "O 2.133 -1.085 -1.761", "P 2.087 -2.420 -0.922", "O 3.011 -2.197 0.334", "O 2.551 -3.600 -1.685", "O 0.606 -2.591 -0.430", "O -1.962 1.496 0.252", "O -0.191 3.223 1.479", "O 2.931 0.030 1.624", "H -3.364 -0.888 -1.977", "H -1.893 -1.874 -1.827", "H -2.893 -1.583 -0.397", "H 0.099 1.025 -2.456", "H -2.973 1.288 -2.453", "H -2.356 -0.745 2.308", "H -0.190 -1.759 2.573", "H -0.422 0.623 2.750", "H 1.217 2.478 0.650", "H 1.291 1.475 -0.522", "H 2.924 -1.312 0.837", "H 1.334 -0.462 -1.680", "H 0.131 -1.742 -0.076", "H -2.528 2.182 -0.130", "H -0.846 2.584 1.107", "H -0.156 3.013 2.425", "H 2.511 0.765 1.091", "H 2.435 -0.012 2.455"], "saddle 2": ["C -0.927 -1.841 -1.291", "Si -1.189 -0.189 -0.455", "O -2.605 0.209 0.370", "O -1.690 0.628 -1.943", "O -0.706 -0.998 1.220", "Si -1.638 -1.113 2.582", "O 0.877 1.768 2.242", "O 2.610 -0.208 0.041", "P 2.734 -1.111 1.347", "O 2.697 -0.103 2.576", "O 4.020 -1.850 1.347", "O 1.477 -2.004 1.406", "O 0.171 0.805 -0.208", "O 0.071 0.789 -3.958", "O 0.919 2.629 -2.102", "H -1.631 -2.583 -0.879", "H -1.066 -1.798 -2.380", "H 0.087 -2.218 -1.082", "H -3.283 0.633 -0.173", "H -1.941 1.558 -1.837", "H -2.895 -1.864 2.351", "H -0.824 -1.876 3.565", "H -1.943 0.210 3.179", "H 0.127 1.767 2.856", "H 0.511 1.468 1.371", "H 1.978 0.604 2.522", "H 1.689 0.171 -0.092", "H 0.418 -1.504 1.304", "H 0.352 1.488 -0.903", "H -0.646 0.658 -3.278", "H -0.383 1.107 -4.752", "H 0.741 2.065 -2.893", "H 1.884 2.703 -2.052"], "the products' complex": ["C -3.367 -1.923 -0.738", "Si -1.928 -0.807 -0.472", "O -0.806 -1.115 -1.627", "O -2.380 0.799 -0.511", "O 1.331 0.581 -1.302", "Si 1.591 1.753 -2.449", "O 2.399 -0.370 2.712", "O -0.853 1.264 2.508", "P 0.081 2.267 1.681", "O -0.834 2.782 0.469", "O 1.243 1.471 1.105", "O 0.417 3.434 2.544", "O 2.478 -1.934 -0.938", "O -1.263 -0.921 1.028", "O 0.952 -2.277 1.362", "H -3.832 -1.737 -1.720", "H -3.049 -2.977 -0.704", "H -4.129 -1.766 0.042", "H 0.001 -0.548 -1.584", "H -2.906 1.107 -1.265", "H 2.025 1.056 -3.682", "H 0.346 2.511 -2.722", "H 2.643 2.696 -1.995", "H 2.001 0.358 2.167", "H 2.123 -0.182 3.622", "H -1.383 2.070 0.043", "H 1.263 0.907 -0.339", "H 2.219 -2.477 -1.697", "H 2.153 -1.031 -1.152", "H -0.424 -1.474 1.142", "H -1.038 0.414 2.014", "H 1.456 -2.256 0.513", "H 1.470 -1.671 1.947"]}, "run_times": ["search by a learned potential (OrbMol-v2) plus a model of solvation (33 atoms): 765 s on 32 vCPUs (AMD EPYC).", "convergence of saddles, with the descents to their ends, by B3LYP-D4 in C-PCM water, in PySCF, 4 runs (33 atoms): 766 to 1,246 s each on 16 vCPUs (AMD EPYC, Intel Xeon).", "relaxation of the lowest candidates by B3LYP-D4 in C-PCM water, in PySCF, 4 runs (33 atoms): 432 to 727 s each on 16 vCPUs (AMD EPYC, Intel Xeon).", "vibrations by B3LYP-D4 in C-PCM water, in PySCF, 5 runs (33 atoms): 1,058 to 1,300 s each on 32 vCPUs (AMD EPYC).", "search by a learned potential (OrbMol-v2) plus a model of solvation, 3 runs (11 to 19 atoms): 84 to 856 s each on 16 vCPUs (AMD EPYC, Intel Xeon).", "relaxation of the lowest candidates by B3LYP-D4 in C-PCM water, in PySCF, 4 runs (3 to 14 atoms): 17 to 193 s each on 4 vCPUs (AMD EPYC).", "vibrations by B3LYP-D4 in C-PCM water, in PySCF, 4 runs (3 to 14 atoms): 7 to 393 s each on 4 vCPUs (AMD EPYC).", "relaxation of the lowest candidates by B3LYP-D4 in C-PCM water, in PySCF (19 atoms): 188 s on 8 vCPUs (AMD EPYC).", "vibrations by B3LYP-D4 in C-PCM water, in PySCF (19 atoms): 264 s on 16 vCPUs (AMD EPYC).", "search by a learned potential (OrbMol-v2) plus a model of solvation, 2 runs (3 to 6 atoms): 10 to 18 s each on 4 vCPUs (AMD EPYC).", "def2-TZVPD single points in PySCF, in four functionals in SMD water, and in ωB97M-V also in C-PCM and a vacuum, 5 runs (33 atoms): 800 to 1,113 s each on 8 vCPUs (AMD EPYC, Intel Xeon).", "def2-TZVPD single points in PySCF, in four functionals in SMD water, and in ωB97M-V also in C-PCM and a vacuum, 5 runs (3 to 19 atoms): 18 to 377 s each on 4 vCPUs (AMD EPYC)."]}